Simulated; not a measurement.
{"formula": "MgVO2", "space_group": "R-3m", "property": "relaxed structure and formation energy", "method": {"name": "r²SCAN+U (U = 1 eV on V)", "program": "dft", "known_error": "On oxides and halides with a U in our tests, it missed measured formation enthalpies by 0.03 eV per atom and volumes by 1% on average. Its competing phases and elements may have used any of our builds. Put on one zero, their energies agreed within 0.13 meV per atom in nine of ten, but about one magnetic run in fifty ended in another state."}, "notes": ["A learned potential took the relaxation's first steps, and DFT finished it. No distortion of lower symmetry was looked for, except any that an order of spins or orbitals brings, so the crystal may be unstable against one.", "The hull is built from a list of measured and predicted phases of these elements, in the same method. Most of those were relaxed by a learned potential and then loosely by DFT, which in a few left the potential's cell as it was.", "The energies of the metals with a U, and of O₂, F₂ and Cl₂, each have a shift that is fitted to measured formation enthalpies.", "The formation energy is relative to hcp Mg, V's fitted energy and O₂'s fitted energy.", "Its gap is called direct or indirect in the zone of the magnetic cell, which is 4 times as large as the crystal's primitive cell and folds its bands.", "In our tests on oxides, the gap in r²SCAN with a U missed measured ones by 0.5 eV on average, and was about as often too wide as too narrow.", "r²SCAN+U can choose the wrong magnetic order, or give one to a crystal that really has none."], "caution": "Some of these results are doubtful; see the notes after them.", "structure": {"cell": {"a": 2.988, "c": 14.989}, "sites": [["Mg", "3a", 0, 0, 0], ["V", "3b", 0, 0, 0.5], ["O", "6c", 0, 0, 0.2542]], "relaxed_in": "r²SCAN+U (U = 1 eV on V)", "before_relaxation": {"source": "a calculated one from the Open Quantum Materials Database", "space_group": "R-3m", "cell": {"a": 3.05, "c": 14.935}, "sites": [["Mg", "3a", 0, 0, 0], ["V", "3b", 0, 0, 0.5], ["O", "6c", 0, 0, 0.2547]]}}, "values": {"formation_energy_eV_per_atom": -2.592, "energy_above_hull_meV_per_atom": 0, "band_gap_eV": 2.43, "gap_is_direct": false, "least_direct_gap_eV": 2.68, "density_g_per_cm3": 4.61, "volume_Å3_per_atom": 9.66, "magnetic_order": "antiferromagnetic", "kind_of_order_is_decided_in_this_method": true, "net_moment_μB_per_formula_unit": 0.0, "dimensions_of_bonding": 3, "is_polar": false, "nearest_neighbours_Å": {"Mg–O": 2.09, "V–O": 2.17}, "neighbours": {"Mg": "6 O at 2.09 Å [MgO₆ octahedron]", "V": "6 O at 2.17 Å [VO₆ octahedron]", "O": "3 Mg at 2.09 Å and 3 V at 2.17 Å"}, "shortest_distances_of_other_pairs_Å": {"Mg–Mg": 2.99, "V–V": 2.99, "Mg–V": 3.04}, "lowest_mixture_of_other_formulas": [{"formula": "MgV2O4", "space_group": "I4_1/a", "share_of_atoms": 0.583, "formation_energy_eV_per_atom": -2.7, "structure_is_from": "the Materials Project"}, {"formula": "MgO", "space_group": "Fm-3m", "share_of_atoms": 0.333, "formation_energy_eV_per_atom": -3.047, "structure_is_from": "the Materials Project"}, {"formula": "V", "share_of_atoms": 0.083}], "energy_above_that_mixture_meV_per_atom": -1}, "notes_on_the_results": {"notes": ["Through its 6 O, Mg shares edges with 6 Mg and 6 V, and corners with 6 V. Through its 6 O, V shares edges with 6 Mg and 6 V, and corners with 6 Mg.", "Another structure of this formula, one from the Materials Project in space group R3m, lies 186 meV per atom above the crystal.", "The lowest calculated mixture of competing phases rests on the fitted energy of V, with which that metal's compounds are usually off by 0.1 eV for each of its atoms, and seldom by over 0.3. Alloys and other metal-rich compounds of V are left out in r²SCAN+U, and one of them might lower the mixture.", "A non-collinear magnetic order, of which none was calculated, is likely to be lower.", "In its magnetic order, a distortion strains the crystal by up to 0.5% and shifts atoms by up to 0.05 Å, which is averaged out in the structure that is given. Before that averaging, V has 6 O (2 at 2.15, 2 at 2.17 and 2 at 2.19 Å).", "Occupations of the d shells' natural orbitals, out of 1 for each spin, with U = 1 eV on V: V, majority 0.98, 0.97 × 2, 0.15 × 2 and minority 0.13 × 2, 0.07 × 2, 0.06."]}, "run_times": {"relaxation_and_ground_state": ["The learned potential PET-OMat, first guess at the structure, which DFT may not use (4 atoms): 8 s on 4 vCPUs (AMD EPYC).", "r²SCAN+U single point, 11 runs: from 4 s (4 atoms, 256 k-points, spin-polarised) to 12 s (16 atoms, 64 k-points, spin-polarised, light settings) on 4 vCPUs (AMD EPYC), summing to 71 s.", "r²SCAN+U single point, 4 runs (spin-polarised): from 4 s (16 atoms, 64 k-points, light settings) to 18 s (16 atoms, 400 k-points) on 16 vCPUs (AMD EPYC), summing to 39 s.", "r²SCAN+U relaxation (4 atoms, 256 k-points, spin-polarised, 6 steps): 6 s on 4 vCPUs (AMD EPYC).", "r²SCAN+U relaxation, 2 runs (spin-polarised, 6 steps): 8 s (8 atoms, 128 k-points) and 14 s (16 atoms, 72 k-points) on 16 vCPUs (AMD EPYC).", "r²SCAN+U single point with band energies, 3 runs (16 atoms, 400 k-points, spin-polarised): from 14 s (bands at 22 k-points) to 33 s (bands at 215 k-points) on 16 vCPUs (AMD EPYC), summing to 70 s.", "Together these used 41 vCPU-minutes."]}}